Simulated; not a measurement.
{"formula": "ZrVAs", "space_group": "Pnma", "property": "Bader charges", "method": {"name": "r²SCAN, with Bader's analysis of the density", "program": "our DFT code", "known_error": "In our tests on over 100 crystals, our DFT code's and VASP's mean charges of an element differed by 0.01 e in the median, and by about 0.3 e at most, in perchlorates, where our DFT code's match a calculation with all the electrons."}, "notes": ["A Bader charge is not an oxidation state: in a salt it's usually smaller, and in an alloy it also counts how the atoms share the space.", "Our own script averages the atoms' charges, and gives any maximum of the density on a bond between two like atoms of a non-metal or metalloid to those atoms.", "Electrons between the atoms, as in an electride, count as an atom's unless the density has a maximum there."], "caution": "The crystal's structure or ground state is in some doubt; see the notes after the results.", "values": {"mean_charges_e": {"Zr": 1.3, "V": 0.5, "As": -1.8}, "mean_basin_volumes_Å3": {"Zr": 15.1, "V": 13.2, "As": 21.8}}, "structure": {"cell": {"a": 6.801, "b": 3.614, "c": 8.146}, "sites": [["Zr", "4c", 0.0415, 0.25, 0.1686], ["V", "4c", 0.1268, 0.25, 0.5587], ["As", "4c", 0.2577, 0.25, 0.8622]], "relaxed_in": "r²SCAN", "starting_structure": "a calculated one from the Open Quantum Materials Database"}, "ground_state": {"method": "r²SCAN", "program": "our DFT code", "energy_above_hull_meV_per_atom": 6, "magnetic_order": "antiferromagnetic"}, "notes_on_the_results": {"notes": ["The remaining notes are on the crystal's structure and ground state.", "The crystal lies 6 meV per atom above another structure of this formula, one from our own calculations in space group I4/mmm.", "Only some starts reach its moments, and DFT often gives such a metal moments that the real one lacks, so this one's may not be real."]}, "run_times": {"this_property": ["Our DFT code, r²SCAN single point with Bader charges (12 atoms, 440 k-points, spin-polarised): 99 s on 16 vCPUs (AMD EPYC)."]}}